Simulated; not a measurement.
{"material": "TaPd₃ on β-Ga₂O₃(010)", "family": "contacts to zinc oxide and gallium oxide", "design": {"semiconductor": "beta-Ga2O3", "face": "(010)", "contact": "TaPd3"}, "name": "TaPd₃ on β-Ga₂O₃(010)", "semiconductor": "beta-Ga2O3", "semiconductor_face": "(010)", "contact": "TaPd3", "contact_structure": "relaxed from COD 1523443", "contact_space_group": "I4/mmm", "spin": "none, so any magnetic order is left out", "terminating_element": null, "segregated_element": null, "method": "Periodic cells of alternating semiconductor and contact, each with two interfaces and its own orientation of the contact, which takes the strain. The learned potential PET-MAD chose each cell's endings and arrangement. The DFT code then relaxed all but the semiconductor's middle in r²SCAN (PAW, 480 eV). A barrier joins r²SCAN's Fermi level to the bulk's HSE06 band edges through the electrostatic potential in that middle. It and the interface energy are means of the cell's two interfaces. The interface energy is against the bulk semiconductor and the strained contact, whose strain energy is the learned potential's, at the chemical potentials given, which are in the middle of any range that is left free, and against the pure element for any added atoms. That with no reservoir has each cell at the potentials that favour it least, of those that the two crystals allow. A relaxation has settled once its forces are under 0.12 eV/Å and the next step promises under 0.03 eV, or once they are under 0.35 eV/Å and two steps have gained under 0.03 eV.", "check_against_measurements": {"summary": "This method failed its comparison with measurements on such contacts. Against published electron barriers of 28 contacts on ZnO and β-Ga₂O₃, it was 0.57 eV off (root mean square), and 0.28 eV too low on average. The difference between two contacts was 0.75 eV off, which is worse than the 0.25 eV of predicting none, as it makes barriers vary with the metal far more than measured ones do. Compounds and interface energies are unchecked. That comparison came before the search was made to favour stoichiometric faces, and a rerun of most of its cases was still worse than predicting none. The calculated gaps of ZnO and β-Ga₂O₃ are only 2.50 and 4.19 eV, against a measured 3.35 (as quoted in Allen's thesis, University of Canterbury, 2008) and 4.88 (as quoted by Mock et al., Physical Review B 96, 245205, 2017), so hole barriers are probably too low. So these values are this method's, and aren't known to be a real contact's.", "properties": {}}, "notes": ["with one cell, the barrier is that of the arrangement found, and another search could give a different one", "every interface is clean and at 0 K; the search lets the outer 3 to 4 Å of each crystal mix, which for a reactive metal can take up most or all of the contact, as that may be only 11 Å thick", "the search is short and can miss the lowest arrangement, and the barriers have no image lowering or band bending", "the k-mesh is shifted to leave out the zone's centre, so states at a band's very edge aren't sampled; a negative barrier means that the Fermi level lies in the band, and its size is rough", "in choosing the cells, any more or less O than a stoichiometric face has was priced at whichever end of the semiconductor's range of chemical potentials favours it least"], "caution": "Some of these results are doubtful; see the notes after them.", "electron_barrier_eV": 0.4, "hole_barrier_eV": 3.78, "hse06_band_gap_eV": 4.19, "interface_energy_J_per_m2": 1.07, "interface_energy_with_no_reservoir_J_per_m2": 1.7, "values_are": "means over the cells", "cells_without_a_result": 0, "barrier_standard_error_eV": 0.27, "barrier_standard_error_is": "from the 0.27 eV by which such a contact's cells usually scatter", "chemical_potentials_against_the_elements_eV": {"Ga": -2.61, "O": -1.74, "Ta": -0.98, "Pd": -0.33}, "cells": [{"contact_face": "(110)", "contact_strains_percent": [5.5, -0.9], "area_angstrom2": 69.1, "formula": "Ga66O101Pd48Ta18", "electron_barrier_eV": 0.4, "hole_barrier_eV": 3.78, "interface_energy_J_per_m2": 1.07, "rough_electron_barriers_at_the_semiconductors_upper_and_lower_faces_from_the_field_in_its_middle_eV": [0.55, 0.26], "k_mesh": [6, 2, 1], "largest_force_eV_per_angstrom": 0.037, "relaxation_settled": true, "thickest_mixed_layer_angstrom": 0.0, "contact_atoms": 66, "contact_atoms_over_3.6_angstrom_from_the_semiconductors": 42, "structure_from_the_learned_potential": {"lattice_angstrom": [[5.808, 0.0, 0.0], [2.884, 11.902, 0.0], [-0.058, -3.98, 40.847]], "species": ["Pd", "Pd", "Pd", "Ta", "Ta", "Ta", "Pd", "Pd", "Pd", "Pd", "Pd", "Pd", "Ta", "Ta", "Pd", "Ta", "Pd", "Pd", "O", "O", "O", "O", "Ga", "O", "Ga", "Ga", "O", "O", "Ga", "O", "O", "O", "Ga", "O", "Ga", "Ga", "Ga", "O", "O", "O", "Ga", "O", "O", "Ga", "Ga", "O", "O", "O", "O", "O", "O", "Ga", "O", "Ga", "Ga", "Ga", "Ga", "Ga", "Ga", "Ga", "O", "O", "O", "O", "O", "O", "Ga", "Ga", "Ga", "Ga", "O", "O", "O", "O", "O", "O", "Ga", "Ga", "Ga", "Ga", "O", "O", "O", "O", "O", "O", "Ga", "Ga", "Ga", "Ga", "O", "O", "O", "O", "O", "O", "Ga", "Ga", "Ga", "Ga", "O", "O", "O", "O", "O", "O", "Ga", "Ga", "Ga", "Ga", "O", "O", "O", "O", "O", "O", "Ga", "Ga", "Ga", "Ga", "O", "O", "O", "O", "O", "O", "Ga", "Ga", "Ga", "Ga", "O", "O", "O", "O", "O", "O", "Ga", "Ga", "Ga", "Ga", "O", "O", "O", "O", "O", "O", "Ga", "Ga", "Ga", "Ga", "O", "O", "O", "O", "O", "O", "Ga", "Ga", "O", "O", "O", "O", "O", "O", "Ga", "Ga", "Ga", "Ga", "O", "Ga", "Ga", "O", "O", "O", "O", "O", "Ga", "Ga", "Ga", "O", "O", "O", "O", "O", "O", "Pd", "Pd", "Pd", "Ta", "Ta", "Ta", "Pd", "Pd", "Pd", "Pd", "Pd", "Pd", "Ta", "Ta", "Ta", "Pd", "Pd", "Pd", "Pd", "Pd", "Pd", "Pd", "Pd", "Pd", "Pd", "Pd", "Pd", "Ta", "Ta", "Ta", "Pd", "Pd", "Pd", "Pd", "Pd", "Pd", "Pd", "Pd", "Pd", "Ta", "Ta", "Ta", "Pd", "Pd", "Pd", "Pd", "Pd", "Pd"], "cartesian_positions_angstrom": [[7.311, 9.919, -16.439], [4.387, 5.942, -16.396], [1.513, 1.999, -16.386], [1.512, 5.954, -16.346], [4.416, 9.932, -16.323], [4.459, 1.978, -16.314], [5.823, 3.987, -14.996], [3.018, 7.994, -14.999], [2.989, 11.848, -14.981], [5.858, 7.934, -14.966], [2.961, 0.02, -14.95], [2.93, 3.942, -14.844], [7.383, 9.922, -13.82], [4.374, 5.982, -13.787], [1.484, 5.982, -13.731], [1.286, 1.965, -13.723], [4.39, 1.97, -13.649], [4.707, 9.916, -13.405], [3.107, 6.05, -12.199], [2.471, 9.874, -12.202], [5.654, 6.047, -12.19], [6.003, 2.053, -12.183], [2.978, 3.928, -12.169], [2.62, 1.813, -12.147], [5.71, 8.064, -12.052], [5.709, 11.752, -12.013], [1.567, 3.916, -10.757], [7.102, 11.823, -10.696], [5.765, 4.863, -10.716], [4.171, 3.951, -10.684], [7.14, 8.044, -10.67], [4.354, 11.869, -10.652], [2.942, 7.07, -10.658], [4.504, 8.019, -10.562], [1.251, 1.876, -10.555], [7.543, 10.005, -10.45], [4.281, 1.053, -9.209], [2.719, 2.081, -9.172], [5.836, 5.889, -9.186], [2.845, 6.009, -9.166], [4.439, 10.839, -9.137], [6.001, 9.816, -9.121], [5.871, 1.975, -9.114], [2.971, 4.069, -9.104], [5.722, 7.824, -9.042], [2.862, 9.895, -9.015], [4.312, 0.05, -7.646], [1.561, 3.886, -7.659], [4.175, 4.012, -7.619], [4.405, 11.867, -7.611], [7.127, 8.001, -7.618], [5.792, 4.874, -7.621], [4.508, 7.882, -7.578], [2.896, 7.012, -7.597], [1.336, 1.888, -7.576], [7.345, 10.023, -7.535], [4.35, 10.833, -6.072], [4.342, 1.068, -6.088], [2.987, 4.061, -6.052], [5.713, 7.823, -6.038], [2.748, 9.938, -6.071], [5.946, 1.966, -6.089], [5.931, 9.834, -6.103], [2.762, 2.07, -6.114], [2.839, 5.987, -6.086], [5.854, 5.894, -6.1], [5.802, 4.873, -4.557], [2.89, 7.029, -4.557], [7.328, 10.013, -4.557], [1.364, 1.888, -4.557], [4.192, 3.996, -4.557], [4.5, 7.906, -4.557], [1.58, 3.888, -4.557], [7.111, 8.013, -4.557], [4.309, 0.045, -4.557], [4.382, 11.857, -4.557], [4.339, 10.824, -3.038], [4.352, 1.078, -3.038], [2.982, 4.062, -3.038], [5.709, 7.839, -3.038], [2.729, 9.947, -3.038], [5.962, 1.955, -3.038], [5.926, 9.839, -3.038], [2.766, 2.062, -3.038], [2.847, 5.996, -3.038], [5.844, 5.906, -3.038], [5.802, 4.873, -1.519], [2.89, 7.029, -1.519], [7.328, 10.013, -1.519], [1.364, 1.888, -1.519], [4.192, 3.996, -1.519], [4.5, 7.906, -1.519], [1.58, 3.888, -1.519], [7.111, 8.013, -1.519], [4.309, 0.045, -1.519], [4.382, 11.857, -1.519], [4.339, 10.824, 0.0], [4.352, 1.078, 0.0], [2.982, 4.062, 0.0], [5.709, 7.839, 0.0], [2.729, 9.947, 0.0], [5.962, 1.955, 0.0], [5.926, 9.839, 0.0], [2.766, 2.062, 0.0], [2.847, 5.996, 0.0], [5.844, 5.906, 0.0], [5.802, 4.873, 1.519], [2.89, 7.029, 1.519], [7.328, 10.013, 1.519], [1.364, 1.888, 1.519], [4.192, 3.996, 1.519], [4.5, 7.906, 1.519], [1.58, 3.888, 1.519], [7.111, 8.013, 1.519], [4.309, 0.045, 1.519], [4.382, 11.857, 1.519], [4.339, 10.824, 3.038], [4.352, 1.078, 3.038], [2.982, 4.062, 3.038], [5.709, 7.839, 3.038], [2.729, 9.947, 3.038], [5.962, 1.955, 3.038], [5.926, 9.839, 3.038], [2.766, 2.062, 3.038], [2.847, 5.996, 3.038], [5.844, 5.906, 3.038], [5.802, 4.873, 4.557], [2.89, 7.029, 4.557], [7.328, 10.013, 4.557], [1.364, 1.888, 4.557], [4.192, 3.996, 4.557], [4.5, 7.906, 4.557], [1.58, 3.888, 4.557], [7.111, 8.013, 4.557], [4.309, 0.045, 4.557], [4.382, 11.857, 4.557], [4.349, 10.837, 6.087], [4.342, 1.065, 6.088], [2.981, 4.063, 6.046], [5.711, 7.84, 6.045], [2.743, 9.945, 6.084], [5.948, 1.958, 6.083], [5.932, 9.84, 6.104], [2.76, 2.062, 6.106], [2.843, 5.994, 6.086], [5.854, 5.909, 6.086], [1.343, 1.872, 7.565], [7.348, 10.03, 7.566], [5.79, 4.875, 7.591], [2.902, 7.028, 7.592], [1.561, 3.889, 7.625], [4.513, 7.899, 7.592], [4.178, 4.004, 7.595], [7.131, 8.012, 7.626], [4.391, 11.849, 7.644], [4.305, 0.054, 7.645], [5.735, 7.83, 9.062], [2.956, 4.074, 9.064], [5.87, 1.992, 9.083], [2.822, 9.912, 9.084], [5.983, 9.822, 9.132], [2.71, 2.082, 9.134], [5.829, 5.891, 9.148], [2.864, 6.013, 9.15], [4.411, 10.834, 9.196], [4.282, 1.07, 9.197], [7.453, 10.014, 10.521], [1.241, 1.889, 10.52], [4.534, 7.984, 10.62], [5.738, 4.828, 10.638], [2.946, 7.079, 10.639], [4.15, 3.923, 10.629], [1.55, 3.926, 10.684], [7.135, 7.978, 10.686], [4.413, 11.902, 10.709], [4.286, 0.004, 10.711], [2.907, 0.003, 12.031], [5.731, 7.962, 12.09], [2.943, 3.952, 12.094], [6.097, 9.942, 12.095], [2.598, 1.965, 12.096], [2.708, 9.822, 12.157], [5.985, 2.08, 12.157], [5.614, 5.896, 12.165], [3.084, 6.015, 12.167], [4.334, 9.922, 13.595], [4.365, 1.972, 13.596], [1.448, 5.947, 13.673], [1.264, 1.976, 13.693], [7.432, 9.917, 13.694], [4.353, 5.946, 13.746], [5.794, 11.896, 14.812], [5.813, 7.959, 14.823], [2.892, 3.932, 14.821], [2.89, 11.895, 14.966], [2.921, 7.922, 14.975], [5.782, 3.97, 14.977], [4.316, 9.922, 16.267], [4.381, 1.968, 16.265], [1.445, 5.945, 16.292], [4.353, 5.945, 16.348], [1.468, 1.978, 16.344], [7.233, 9.909, 16.347], [2.89, 11.895, 17.688], [2.904, 3.964, 17.636], [5.801, 7.928, 17.643], [5.792, 11.893, 17.641], [5.805, 3.957, 17.698], [2.897, 7.928, 17.695], [4.357, 9.913, 19.024], [4.342, 1.972, 19.023], [1.443, 5.945, 19.03], [1.449, 1.974, 19.052], [4.35, 5.946, 19.07], [7.248, 9.911, 19.057], [5.793, 11.89, 20.399], [5.804, 3.956, 20.408], [2.896, 7.931, 20.401], [2.888, 11.892, 20.398], [2.902, 3.963, 20.376], [5.798, 7.93, 20.393], [7.24, 9.914, 21.769], [1.464, 1.97, 21.754], [4.356, 5.945, 21.778], [4.349, 1.972, 21.721], [1.437, 5.943, 21.722], [4.335, 9.913, 21.74], [2.888, 11.903, 23.113], [2.904, 3.955, 23.096], [5.799, 7.942, 23.135], [5.791, 11.882, 23.162], [5.803, 3.94, 23.131], [2.9, 7.934, 23.113]]}, "structure_relaxed_in_r2scan": {"lattice_angstrom": [[5.808, 0.0, 0.0], [2.884, 11.902, 0.0], [-0.045, -3.988, 40.755]], "species": ["Pd", "Pd", "Pd", "Ta", "Ta", "Ta", "Pd", "Pd", "Pd", "Pd", "Pd", "Pd", "Ta", "Ta", "Pd", "Ta", "Pd", "Pd", "O", "O", "O", "O", "Ga", "O", "Ga", "Ga", "O", "O", "Ga", "O", "O", "O", "Ga", "O", "Ga", "Ga", "Ga", "O", "O", "O", "Ga", "O", "O", "Ga", "Ga", "O", "O", "O", "O", "O", "O", "Ga", "O", "Ga", "Ga", "Ga", "Ga", "Ga", "Ga", "Ga", "O", "O", "O", "O", "O", "O", "Ga", "Ga", "Ga", "Ga", "O", "O", "O", "O", "O", "O", "Ga", "Ga", "Ga", "Ga", "O", "O", "O", "O", "O", "O", "Ga", "Ga", "Ga", "Ga", "O", "O", "O", "O", "O", "O", "Ga", "Ga", "Ga", "Ga", "O", "O", "O", "O", "O", "O", "Ga", "Ga", "Ga", "Ga", "O", "O", "O", "O", "O", "O", "Ga", "Ga", "Ga", "Ga", "O", "O", "O", "O", "O", "O", "Ga", "Ga", "Ga", "Ga", "O", "O", "O", "O", "O", "O", "Ga", "Ga", "Ga", "Ga", "O", "O", "O", "O", "O", "O", "Ga", "Ga", "Ga", "Ga", "O", "O", "O", "O", "O", "O", "Ga", "Ga", "O", "O", "O", "O", "O", "O", "Ga", "Ga", "Ga", "Ga", "O", "Ga", "Ga", "O", "O", "O", "O", "O", "Ga", "Ga", "Ga", "O", "O", "O", "O", "O", "O", "Pd", "Pd", "Pd", "Ta", "Ta", "Ta", "Pd", "Pd", "Pd", "Pd", "Pd", "Pd", "Ta", "Ta", "Ta", "Pd", "Pd", "Pd", "Pd", "Pd", "Pd", "Pd", "Pd", "Pd", "Pd", "Pd", "Pd", "Ta", "Ta", "Ta", "Pd", "Pd", "Pd", "Pd", "Pd", "Pd", "Pd", "Pd", "Pd", "Ta", "Ta", "Ta", "Pd", "Pd", "Pd", "Pd", "Pd", "Pd"], "cartesian_positions_angstrom": [[7.292, 9.935, -16.426], [4.377, 5.959, -16.375], [1.511, 2.012, -16.37], [1.508, 5.977, -16.311], [4.411, 9.951, -16.311], [4.426, 1.981, -16.286], [5.806, 3.994, -14.96], [3.008, 8.019, -14.971], [2.97, 11.857, -14.956], [5.856, 7.961, -14.942], [2.961, 0.022, -14.928], [2.922, 3.965, -14.817], [7.417, 9.935, -13.744], [4.347, 6.013, -13.746], [1.471, 6.015, -13.728], [1.26, 1.969, -13.699], [4.376, 1.949, -13.631], [4.702, 9.934, -13.382], [3.085, 6.005, -12.154], [2.545, 9.865, -12.146], [5.648, 6.081, -12.147], [5.987, 2.094, -12.148], [3.02, 3.893, -12.183], [2.594, 1.799, -12.092], [5.714, 8.097, -12.063], [5.7, 11.74, -12.007], [1.589, 3.926, -10.712], [7.085, 11.808, -10.66], [5.78, 4.87, -10.727], [4.195, 3.938, -10.659], [7.141, 8.049, -10.626], [4.349, 11.874, -10.623], [2.948, 7.075, -10.664], [4.502, 8.032, -10.542], [1.236, 1.881, -10.566], [7.554, 10.0, -10.452], [4.278, 1.055, -9.212], [2.717, 2.082, -9.128], [5.839, 5.89, -9.173], [2.852, 6.012, -9.157], [4.44, 10.836, -9.138], [6.0, 9.818, -9.068], [5.874, 1.967, -9.091], [2.973, 4.072, -9.136], [5.727, 7.826, -9.062], [2.854, 9.908, -8.988], [4.31, 0.053, -7.633], [1.565, 3.891, -7.623], [4.171, 4.023, -7.614], [4.405, 11.866, -7.598], [7.128, 7.992, -7.58], [5.792, 4.878, -7.627], [4.516, 7.871, -7.569], [2.902, 7.006, -7.603], [1.338, 1.889, -7.591], [7.343, 10.023, -7.544], [4.349, 10.834, -6.081], [4.345, 1.07, -6.098], [2.982, 4.059, -6.078], [5.718, 7.822, -6.058], [2.742, 9.949, -6.055], [5.954, 1.954, -6.074], [5.931, 9.836, -6.072], [2.763, 2.068, -6.085], [2.842, 5.988, -6.075], [5.849, 5.891, -6.088], [5.802, 4.873, -4.557], [2.89, 7.029, -4.557], [7.328, 10.013, -4.557], [1.364, 1.888, -4.557], [4.192, 3.996, -4.557], [4.5, 7.906, -4.557], [1.58, 3.888, -4.557], [7.111, 8.013, -4.557], [4.309, 0.045, -4.557], [4.382, 11.857, -4.557], [4.339, 10.824, -3.038], [4.352, 1.078, -3.038], [2.982, 4.062, -3.038], [5.709, 7.839, -3.038], [2.729, 9.947, -3.038], [5.962, 1.955, -3.038], [5.926, 9.839, -3.038], [2.766, 2.062, -3.038], [2.847, 5.996, -3.038], [5.844, 5.906, -3.038], [5.802, 4.873, -1.519], [2.89, 7.029, -1.519], [7.328, 10.013, -1.519], [1.364, 1.888, -1.519], [4.192, 3.996, -1.519], [4.5, 7.906, -1.519], [1.58, 3.888, -1.519], [7.111, 8.013, -1.519], [4.309, 0.045, -1.519], [4.382, 11.857, -1.519], [4.339, 10.824, 0.0], [4.352, 1.078, 0.0], [2.982, 4.062, 0.0], [5.709, 7.839, 0.0], [2.729, 9.947, 0.0], [5.962, 1.955, 0.0], [5.926, 9.839, 0.0], [2.766, 2.062, 0.0], [2.847, 5.996, 0.0], [5.844, 5.906, 0.0], [5.802, 4.873, 1.519], [2.89, 7.029, 1.519], [7.328, 10.013, 1.519], [1.364, 1.888, 1.519], [4.192, 3.996, 1.519], [4.5, 7.906, 1.519], [1.58, 3.888, 1.519], [7.111, 8.013, 1.519], [4.309, 0.045, 1.519], [4.382, 11.857, 1.519], [4.339, 10.824, 3.038], [4.352, 1.078, 3.038], [2.982, 4.062, 3.038], [5.709, 7.839, 3.038], [2.729, 9.947, 3.038], [5.962, 1.955, 3.038], [5.926, 9.839, 3.038], [2.766, 2.062, 3.038], [2.847, 5.996, 3.038], [5.844, 5.906, 3.038], [5.802, 4.873, 4.557], [2.89, 7.029, 4.557], [7.328, 10.013, 4.557], [1.364, 1.888, 4.557], [4.192, 3.996, 4.557], [4.5, 7.906, 4.557], [1.58, 3.888, 4.557], [7.111, 8.013, 4.557], [4.309, 0.045, 4.557], [4.382, 11.857, 4.557], [4.348, 10.838, 6.099], [4.344, 1.064, 6.099], [2.976, 4.06, 6.07], [5.716, 7.841, 6.069], [2.738, 9.957, 6.068], [5.954, 1.944, 6.068], [5.931, 9.842, 6.074], [2.76, 2.059, 6.074], [2.844, 5.994, 6.074], [5.848, 5.908, 6.074], [1.346, 1.872, 7.577], [7.347, 10.028, 7.577], [5.788, 4.878, 7.595], [2.905, 7.022, 7.596], [1.562, 3.894, 7.59], [4.519, 7.89, 7.587], [4.174, 4.011, 7.587], [7.13, 8.006, 7.589], [4.389, 11.846, 7.635], [4.304, 0.054, 7.636], [5.739, 7.826, 9.09], [2.955, 4.074, 9.09], [5.876, 1.977, 9.063], [2.817, 9.924, 9.062], [5.984, 9.82, 9.088], [2.71, 2.08, 9.088], [5.828, 5.887, 9.134], [2.866, 6.013, 9.135], [4.415, 10.83, 9.204], [4.278, 1.07, 9.204], [7.463, 10.011, 10.527], [1.231, 1.888, 10.527], [4.523, 7.988, 10.602], [5.754, 4.826, 10.645], [2.939, 7.074, 10.646], [4.171, 3.912, 10.602], [1.572, 3.934, 10.638], [7.122, 7.966, 10.638], [4.419, 11.9, 10.69], [4.276, -0.0, 10.69], [2.906, -0.001, 12.053], [5.706, 7.986, 12.11], [2.986, 3.915, 12.11], [6.11, 9.942, 12.024], [2.585, 1.959, 12.025], [2.719, 9.781, 12.116], [5.976, 2.115, 12.117], [5.626, 5.925, 12.125], [3.071, 5.975, 12.126], [4.335, 9.925, 13.586], [4.36, 1.971, 13.586], [1.444, 5.949, 13.671], [1.249, 1.984, 13.655], [7.446, 9.915, 13.654], [4.35, 5.947, 13.7], [5.79, 11.899, 14.775], [5.804, 7.953, 14.8], [2.89, 3.945, 14.8], [2.886, 11.899, 14.932], [2.922, 7.93, 14.946], [5.771, 3.967, 14.947], [4.338, 9.932, 16.244], [4.359, 1.963, 16.241], [1.442, 5.948, 16.267], [4.346, 5.95, 16.337], [1.473, 1.981, 16.333], [7.222, 9.914, 16.332], [2.887, 11.897, 17.65], [2.897, 3.968, 17.599], [5.794, 7.931, 17.602], [5.79, 11.897, 17.599], [5.8, 3.962, 17.657], [2.891, 7.936, 17.656], [4.354, 9.916, 18.996], [4.339, 1.976, 18.994], [1.439, 5.95, 18.998], [1.439, 1.981, 19.029], [4.347, 5.949, 19.049], [7.252, 9.915, 19.033], [5.786, 11.896, 20.356], [5.8, 3.962, 20.365], [2.893, 7.933, 20.36], [2.882, 11.896, 20.352], [2.898, 3.967, 20.335], [5.796, 7.935, 20.347], [7.233, 9.927, 21.712], [1.459, 1.968, 21.697], [4.356, 5.95, 21.726], [4.354, 1.974, 21.658], [1.445, 5.949, 21.663], [4.33, 9.92, 21.678], [2.887, 11.908, 23.066], [2.9, 3.958, 23.048], [5.797, 7.945, 23.078], [5.791, 11.892, 23.116], [5.803, 3.945, 23.077], [2.895, 7.944, 23.062]]}}], "notes_on_the_results": {"notes": ["at electron barriers under 0.31 eV the Fermi level is inside r²SCAN's own conduction band, whose electrons may hold the barrier up", "the search could add or remove atoms at the chemical potentials given, as if from a reservoir, and the interface energy includes what that gained; had the two crystals been their only source, with pure elements left over, the same cells would give 1.70 J/m², or less if those elements reacted in turn", "the valence edge is the highest level on the k-mesh, without spin–orbit coupling, so the gap and the hole barrier may be a little over this method's converged values"]}, "run_times": ["structure search with the learned potential PET-MAD (233 atoms): 1,141 s on 16 vCPUs (AMD EPYC).", "r²SCAN relaxation (233 atoms): 973 s on 16 vCPUs (Intel Xeon).", "r²SCAN single point (233 atoms): 1,166 s on 60 vCPUs (Intel Xeon)."]}